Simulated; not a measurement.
{"formula": "PtGeSe", "space_group": "P2_13", "property": "orbital make-up of the electronic states", "method": {"name": "r²SCAN, with Löwdin's projections of the states", "program": "our DFT code", "known_error": "In our tests on 61 crystals, our DFT code and VASP agreed within 0.05 eV on a centre and 1 point on a share nine times in ten, but another choice of orbitals often changes a share by 10 to 60% of itself, and typically moves a centre by 0.1 eV, or by 0.3 for an early metal's d and 0.7 for a metal's p."}, "notes": ["Our DFT code projects the states on free atoms' orbitals, made orthogonal by Löwdin's method, and our own script averages over energy, so counts and shares are approximate.", "A shell's centre is the mean energy of the middle 80% of its filled states, over all its element's atoms, and its marks are the means around their 10% and 90% points. Its count includes its share of the bonds, so a formally empty shell has one too.", "Energies are from the valence-band top, and states are counted down to −12 eV, or −17 for Ge 4s, Ge 4p and Se 4p. A shell may have gaps between its marks, so its centre is a mean and needn't be a level. Weight in a distant band can pull a mark far out, and the centre too.", "The shares of the highest filled and the lowest empty state are means over any states that are degenerate with them. Those within 0.3 eV can differ, since a flatter band nearby can outweigh that state.", "The rest of the states lies in shells that aren't named, such as most elements' outer s, or in no orbital, as between the atoms. Most metals' empty p shells aren't projected on, so their neighbours' counts and shares take in part of that weight.", "These states are calculated without spin–orbit coupling, which would split Pt 5d and Se 4p."], "caution": "The crystal's structure or ground state is in some doubt; see the notes after the results.", "values": {"filled_shells": {"Pt 5d": {"electrons_per_atom": 8.8, "centre_eV": -3.64, "lower_mark_eV": -5.8, "upper_mark_eV": -2.0}, "Ge 4s": {"electrons_per_atom": 1.5, "centre_eV": -8.31, "lower_mark_eV": -10.5, "upper_mark_eV": -3.3}, "Ge 4p": {"electrons_per_atom": 2.5, "centre_eV": -3.41, "lower_mark_eV": null, "upper_mark_eV": -0.7}, "Se 4p": {"electrons_per_atom": 4.4, "centre_eV": -3.72, "lower_mark_eV": -6.9, "upper_mark_eV": -0.8}}, "shares_within_0.3_eV_of_the_valence_band_top_percent": {"Se 4p": 50, "Ge 4p": 29, "Pt 5d": 12, "Ge 4s": 2, "the rest": 7}, "shares_within_0.3_eV_of_the_conduction_band_bottom_percent": {"Pt 5d": 38, "Se 4p": 23, "Ge 4s": 17, "Ge 4p": 13, "the rest": 9}, "shares_of_the_highest_filled_state_percent": {"Se 4p": 54, "Ge 4p": 28, "Pt 5d": 10, "Ge 4s": 1, "the rest": 7}, "shares_of_the_lowest_empty_state_percent": {"Pt 5d": 42, "Ge 4s": 23, "Ge 4p": 13, "Se 4p": 7, "the rest": 16}}, "structure": {"cell": {"a": 6.061}, "sites": [["Pt", "4a", 0.0082, 0.0082, 0.0082], ["Ge", "4a", 0.6169, 0.6169, 0.6169], ["Se", "4a", 0.3818, 0.3818, 0.3818]], "relaxed_in": "r²SCAN", "starting_structure": "a guess, made by putting other elements into another crystal's structure, and relaxing or resizing it with learned potentials"}, "ground_state": {"method": "r²SCAN", "program": "our DFT code", "energy_above_hull_meV_per_atom": 22, "magnetic_order": "none"}, "notes_on_the_results": {"notes": ["Part of Ge 4p lies far down, among the s bands, which pull its lower mark down to −8.6 eV, so that isn't given as a value.", "The remaining notes are on the crystal's structure and ground state.", "The crystal lies 22 meV per atom above another structure of this formula, a measured one (COD 2106920) in space group Pca2_1.", "At its size, the gap in r²SCAN is typically 20 to 40% too narrow, by our tests, and can be under half the real one."]}, "run_times": {"this_property": ["Our DFT code, r²SCAN single point with density of states (12 atoms, 5×5×5 k-mesh, 9×9×9 k-mesh for the density of states): 18 s on 16 vCPUs (AMD EPYC)."]}}